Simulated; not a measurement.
{"formula": "PtSe2", "space_group": "P-3m1", "property": "plasma frequency and Fermi velocity", "method": {"name": "r²SCAN+rVV10", "program": "The DFT code and BoltzTraP2 26.3.1", "known_error": "In our tests on 28 metals, its plasma frequencies missed the measured ones by 13% in the median and were mostly too high, most of all in the magnets Fe and FeSn, at 1.7 and 2.6 times the measured."}, "notes": ["BoltzTraP2 interpolated the bands from 2318 irreducible k-points. The sums over the Fermi surface are at 300 K, without spin–orbit coupling. The plasma frequency is Drude's, unscreened. All electrons are taken to have one mean free path λ, which isn't calculated. Correlations that make electrons heavier are left out."], "caution": "Some of these results are doubtful; see the notes after them.", "values": {"plasma_frequency_eV": 0.95, "rms_fermi_velocity_1e5_m_per_s": 3.24, "resistivity_times_mean_free_path_1e-16_ohm_m2": 186, "lowest_plasma_frequency_eV": 0.88, "highest_plasma_frequency_eV": 1.06, "resistivity_times_mean_free_path_along_best_axis_1e-16_ohm_m2": 151, "resistivity_times_mean_free_path_along_worst_axis_1e-16_ohm_m2": 210}, "measured": ["The measured plasma energy is 1.09 eV, in the basal plane, at 10 K, from infrared reflectivity, on a single crystal (Lee et al., arXiv:2610.30978, 2026).", "Measured: plasma energy 1.09 eV (in the basal plane, 10 K, Drude-Lorentz fit to infrared conductivity)."], "structure": {"cell": {"a": 3.729, "c": 5.27}, "sites": [["Pt", "1a", 0, 0, 0], ["Se", "2d", "1/3", "2/3", 0.2465]], "relaxed_in": "r²SCAN+rVV10", "starting_structure": "a calculated one from the Open Quantum Materials Database"}, "ground_state": {"method": "r²SCAN+rVV10", "program": "dft", "energy_above_hull_meV_per_atom": 0, "magnetic_order": "none"}, "notes_on_the_results": {"notes": ["The plasma frequency is 0.88 eV in the ab plane and 1.06 along c, with a root mean square of 0.95.", "The resistivity times λ is 210 × 10⁻¹⁶ Ω m² in the ab plane and 151 along c, with a harmonic mean of 186.", "In this method it has few carriers, whose number rests on a slight overlap of the bands, so these figures are only rough.", "The remaining notes are on the crystal's structure and ground state.", "The crystal's relaxation moved far from the starting structure.", "The crystal's relaxation began in space group C2/m with 3 atoms in the primitive cell, and ended within 0.03 Å of the higher symmetry of space group P-3m1."]}, "run_times": {"this_property": ["r²SCAN+rVV10 single point with band energies, 3 runs (3 atoms, 756 k-points): from 10 s to 18 s (both of those: bands at 320 k-points) on 4 vCPUs, summing to 41 s.", "r²SCAN+rVV10 single point with band energies, 2 runs (3 atoms, 756 k-points): 7 s (bands at 2,318 k-points) and 8 s (bands at 861 k-points) on 16 vCPUs (AMD EPYC).", "BoltzTraP2, band interpolation and Boltzmann transport, 3 runs (3 atoms, 3 bands): from 4 s (300 irreducible k-points) to 20 s (2,318 irreducible k-points) on 4 vCPUs (Intel Xeon), summing to 29 s.", "Together these used 8.7 vCPU-minutes."]}}